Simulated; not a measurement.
{"formula": "Sr3Mg2Au4", "space_group": "C2/m", "property": "Bader charges", "method": {"name": "r²SCAN, with Bader's analysis of the density", "program": "our DFT code", "known_error": "In our tests on over 100 crystals, our DFT code's and VASP's mean charges of an element differed by 0.01 e in the median, and by about 0.3 e at most, in perchlorates, where our DFT code's match a calculation with all the electrons."}, "notes": ["Sites are numbered by element in the order of the structure's list, and are given only where an element's atoms differ by 0.05 e or more.", "A Bader charge is not an oxidation state: in a salt it's usually smaller, and in an alloy it also counts how the atoms share the space.", "Our own script averages the atoms' charges, and gives any maximum of the density on a bond between two like atoms of a non-metal or metalloid to those atoms.", "Electrons between the atoms, as in an electride, count as an atom's unless the density has a maximum there.", "The values leave out spin–orbit coupling."], "structure": {"cell": {"a": 12.34, "b": 4.52, "c": 9.294, "beta": 113.9}, "sites": [["Sr", "2a", 0, 0, 0], ["Sr", "4i", 0.3745, 0, 0.2963], ["Mg", "4i", 0.3203, 0, 0.6482], ["Au", "4i", 0.086, 0, 0.4234], ["Au", "4i", 0.286, 0, 0.9253]], "relaxed_in": "r²SCAN", "starting_structure": "a calculated one from the Alexandria database"}, "values": {"mean_charges_e": {"Sr": 1.38, "Mg": 1.38, "Au": -1.73}, "charges_of_unlike_sites_e": {"Sr1": 1.42, "Sr2": 1.36, "Au1": -2.04, "Au2": -1.41}, "mean_basin_volumes_Å3": {"Sr": 20.3, "Mg": 8.9, "Au": 39.6}}, "ground_state": {"method": "r²SCAN", "program": "our DFT code", "energy_above_hull_meV_per_atom": 34, "magnetic_order": "none"}, "run_times": {"this_property": ["Our DFT code, r²SCAN single point with Bader charges (9 atoms, 432 k-points): 15 s on 16 vCPUs (AMD EPYC)."]}}